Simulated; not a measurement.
{"formula": "BaTbPuO6", "space_group": "P-31c", "property": "band gap", "method": {"name": "HSE06, without phonons or spin–orbit coupling", "program": "our DFT code", "known_error": "We have no test on such magnets, and in our tests on four magnetic dioxides of actinides HSE06 missed the measured gap by 0.3 eV on average."}, "notes": ["The least direct gap is taken within one spin.", "Real 4f levels can lie within the gap, and absorb light below it.", "Spin–orbit coupling, which is left out, splits a partly filled f shell, and may change this gap markedly.", "The remaining notes are on the crystal's structure and ground state.", "Tb is calculated as trivalent, with its 4f electrons held in the core, so their moment and levels are left out. Its PAW file is pslibrary's, regenerated with an added f projector that was set by agreement with VASP.", "A partly filled 5f shell has several states in r²SCAN, and a calculation can end in one that is up to 0.1 eV per atom above the lowest, with another gap and another ranking of the magnetic orders.", "r²SCAN puts the filled 5f levels of plutonium too high and the empty ones too low, so the real gap may be much wider than r²SCAN's, as it was by 1.5 to 2 eV in our tests of three dioxides.", "The ground state's values with spin–orbit coupling are our DFT code's without it, plus the changes that VASP finds in r²SCAN, since our DFT code can't add it with our PAW files that hold 4f electrons in the core.", "r²SCAN can choose the wrong magnetic order, or give one to a crystal that really has none."], "caution": "The crystal's structure or ground state is in some doubt; see the notes after the results.", "structure": {"cell": {"a": 5.823, "c": 10.841}, "sites": [["Ba", "2b", 0, 0, 0], ["Tb", "2c", "1/3", "2/3", 0.25], ["Pu", "2d", "2/3", "1/3", 0.25], ["O", "12i", 0.0347, 0.3917, 0.6488]], "relaxed_in": "r²SCAN", "starting_structure": "a calculated one from the Alexandria database"}, "values": {"band_gap_eV": 3.23, "gap_type": "indirect", "valence_top_at": "Γ", "conduction_bottom_at": "M", "least_direct_gap_eV": 3.28, "least_direct_gap_at": "Γ", "band_gap_with_spin_orbit_eV": null}, "ground_state": {"method": "r²SCAN", "program": "our DFT code", "energy_above_hull_meV_per_atom": 65, "band_gap_eV": 2.06, "band_gap_with_spin_orbit_eV": 1.6, "magnetic_order_without_4f_moments": "ferromagnetic", "kind_of_order_is_decided_in_this_method": false}, "notes_on_the_results": {"notes": ["Both edges belong to the majority spin.", "HSE06 with spin–orbit coupling isn't set up here for magnets. The change that the coupling makes in VASP's r²SCAN would leave a gap of 2.77 eV, but what it does to this partly filled shell there needn't hold in HSE06.", "The remaining notes are on the crystal's structure and ground state.", "Tb's filled 4f level can really lie above the anions' bands, and narrow the gap greatly. Tb₂O₃'s measured optical gap is 3.8 eV (quoted by Gillen et al., arXiv:1208.0503), while in our test HSE06 gave 5.1 with Tb's 4f shell frozen. Tb is really tetravalent in oxides such as Na₂TbO₃, but is held trivalent here. By this crystal's formula, its anions need more than three electrons from each Tb, so it may really hold Tb⁴⁺, with another gap, a smaller volume and a lower energy.", "The ground state's moments on plutonium are the spins alone, without the orbital moments that spin–orbit coupling brings. The real moments on plutonium, and their order, may be quite different, or they may vanish.", "The magnetic order is undecided, since the lowest states are too close to rank with confidence.", "The gap depends on the order: in r²SCAN and on the same k-points, another state, with opposed spins and no net moment, has a gap that is 0.08 eV wider.", "The ground state's band edges weren't searched for again with spin–orbit coupling, so its gap with that may be too wide."]}, "run_times": {"this_property": ["Our DFT code, HSE06 single point, 2 runs (18 atoms, 32 k-points, spin-polarised): 66 to 81 s each on 16 vCPUs (AMD EPYC).", "Our DFT code, PBEsol+U single point, 2 runs (18 atoms, 12 k-points, spin-polarised): 8 s each on 4 vCPUs (AMD EPYC).", "Our DFT code, PBEsol+U search for the lowest filling of the orbitals (18 atoms, 12 k-points, spin-polarised, light settings): 68 s on 4 vCPUs (AMD EPYC).", "Together these used 45 vCPU-minutes."]}}